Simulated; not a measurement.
{"formula": "KBS2", "space_group": "R-3c", "property": "lattice thermal conductivity", "of": {"temperature_K": 600}, "method": {"name": "the phonons' Boltzmann equation with three-phonon, four-phonon and isotope scattering, and wave-like tunnelling between branches, on forces from r²SCAN", "program": "The DFT code, phono3py 4.13 and FourPhonon 1.3, with our own scripts for the force constants", "known_error": "In our tests near 300 K, some in PBEsol, crystals that were too anharmonic for this method or had imaginary modes came out at 0.3 to 4 times the measured value."}, "notes": ["An element's sites are numbered in the order in which the structure lists them.", "Wavevectors q are in the reciprocal axes of the conventional cell. After ≡ comes the shortest equivalent one.", "The remaining notes are on the crystal's structure and ground state.", "The gap in r²SCAN is typically 20 to 30% too narrow, by our tests."], "caution": "Some of these results are doubtful; see the notes after them.", "structure": {"cell": {"a": 15.622, "c": 8.484}, "sites": [["K", "18e", 0.4509, 0, 0.25], ["B", "18e", 0.1152, 0, 0.25], ["S", "18e", 0.2285, 0, 0.25], ["S", "18e", 0.8806, 0, 0.25]], "relaxed_in": "r²SCAN", "starting_structure": "a measured one from the Crystallography Open Database"}, "values": {"conductivity_W_per_m_K": null}, "ground_state": {"method": "r²SCAN", "program": "dft", "energy_above_hull_meV_per_atom": 0, "magnetic_order": "none"}, "notes_on_the_results": {"notes": ["The conductivity isn't settled, since the calculation gives its phonons a mean width of 27.7% of their frequencies, counting none as over 100%, which is too wide for the method, whose limit is 8%. That width may be the method's error, since the crystal has stiff bonds, with phonons up to 950 cm⁻¹, and where such bonds swing, as in a molecular ion, this method can overstate four-phonon scattering. Without four-phonon scattering, whose calculated rates are unsure once they are so high, the mean width would be 6.8%. The fitted force constants give no imaginary phonon.", "The solution itself came to 0.38 W/(m K), as a mean over directions. That and the figures below may be far off, and count as no values. In our tests, crystals that were too anharmonic mostly came out at 0.4 to 0.9 times their measured conductivities, but CuI at 4 times. The force constants were fitted to the forces in 58 randomly displaced supercells, with Born charges found by perturbation theory with r²SCAN.", "By direction, the solution came to 0.49 W/(m K) in the plane of a and b, and 0.17 along c.", "The heat capacity is 1.54 MJ/(m³ K). In displacements as large as classical thermal motion's, the cubic forces are 25% of the harmonic ones. The strongest bonds set that figure, which says little of a loosely held atom. Over all the modes, most of which carry little heat, the phonons' widths are on average 27.7% of their frequencies, and would be 6.8% without four-phonon scattering. Four-phonon collisions make 58% of the scattering of those that carry the heat.", "Half of the heat is carried by phonons below 32 cm⁻¹, and nine tenths below 122, in a spectrum that reaches 950 and whose widest gap runs from 479 to 783. Half is carried by free paths of over 0.79 nm, in modes that hold 0.95% of the heat capacity. Half is carried by phonons that are faster than 1.6 km/s, and half by those that live longer than 0.55 ps. These medians follow whichever modes still carry the heat, so more scattering can raise them. Those figures are of the mean over directions. In the worst one, half of the heat is carried by modes that hold 1.2% of the heat capacity, and the carriers' velocities have a median component that way of 1.1 km/s, and their lifetimes a median of 0.44 ps. In the best, those are 0.40%, 1.2 km/s and 0.55 ps.", "By frequency, in steps of 20 cm⁻¹ from zero, the shares of the heat are 29, 29, 5, 12, 10, 6, 3 and 4%, with 3% above 160. By branch, counted from the lowest at each wavevector, the first 6 carry 17, 27, 15, 1, 1 and 0%, and the other 66 together 40%.", "These are the 8 modes with the largest shares of the heat on this mesh of 189 wavevectors, each with its number of equivalent wavevectors, its frequency, speed and lifetime, and their joint share: branch 2 at q = (1/3, 0, 0), ×6, 17 cm⁻¹, 2.1 km/s, 1.8 ps, 6.4%; branch 3 at q = (0, 0, 1/7), ×2, 17 cm⁻¹, 3.0 km/s, 3.5 ps, 5.5%; branch 3 at q = (1/3, 0, 0), ×6, 32 cm⁻¹, 3.3 km/s, 0.55 ps, 4.9%; branch 1 at q = (1/3, 0, 0), ×6, 15 cm⁻¹, 1.7 km/s, 1.4 ps, 3.4%; branch 2 at q = (1/3, 0, 1/7), ×6, 21 cm⁻¹, 2.1 km/s, 1.1 ps, 3.3%; branch 2 at q = (0, 0, 1/7), ×2, 10 cm⁻¹, 1.7 km/s, 5.4 ps, 2.9%; branch 1 at q = (0, 0, 1/7), ×2, 10 cm⁻¹, 1.7 km/s, 5.4 ps, 2.9%; branch 2 at q = (0, 1/3, 1/7), ×6, 18 cm⁻¹, 1.7 km/s, 1.3 ps, 2.4%. The modes nearest Γ also stand for the longer waves that the mesh misses, so their shares, and those of the lowest frequencies, depend on the mesh. The four-phonon rates are sampled at random, so the lifetime and share of a mode that is scattered mostly that way can be far off.", "It would be 35% higher without four-phonon scattering, the same with one isotope of each element, and the same by relaxation times. Tunnelling between modes gives 86% of it, or 0.33 W/(m K), which is left out of the shares of the heat above. Our own correction for the longest sound waves, which phono3py's mesh samples poorly, gives 2% of the conductivity. In grains of 100 nm, whose walls scatter every phonon, it is 0.38 W/(m K), or 100% as much. That includes 0.33 W/(m K) of tunnelling, which was calculated again with the walls' scattering added to the modes' widths. Of the heat in those grains, tunnelling aside, half is carried below 33 cm⁻¹ and nine tenths below 124, and the lowest three branches carry 57%. With tunnelling, the conductivity within such a grain is 0.49 W/(m K) along a, 0.49 along b and 0.16 along c. Tunnelling isn't calculated again for the mean values without four-phonon scattering and with one isotope of each element, but is held at 0.33 W/(m K).", "By the fitted force constants, the lowest optical mode at Γ is 39 cm⁻¹, with 67% of its kinetic energy on S (60% on S2), 20% on K and 13% on B; and the lowest mode of the waves that double the cell, at q = (0, 1/2, 1) ≡ (1/2, 1/2, 0), is 27 cm⁻¹, moving the atoms mostly along c, with 65% of its kinetic energy on S (41% on S2 and 25% on S1) and 30% on K. Under 40 cm⁻¹ the fit can be off by tens of cm⁻¹, and can hide a weak instability. A mode can be low because its atoms are heavy, so these shares needn't show which atom is held most loosely.", "At 600 K its phonons are strongly damped. Heat then also shifts their frequencies, which is left out, and can change the value by a third or more. The widths and the four-phonon share may be too high, and the conductivity too low, since the crystal has stiff bonds, with phonons up to 950 cm⁻¹, and where such bonds swing, as in a molecular ion, this method can overstate four-phonon scattering.", "A separate calculation of its harmonic spectrum, by frozen waves, found no imaginary mode at its own wavevectors."]}, "run_times": {"this_property": ["Drawing of randomly displaced supercells: 2 s on 4 vCPUs (AMD EPYC).", "r²SCAN single point, 62 runs: from 9 s (120 atoms, 1 k-point) to 54 s (120 atoms, 12 k-points) on 16 vCPUs, summing to 18 min.", "r²SCAN DFPT permittivity and Born charges with their ground state (24 atoms, 3×3×3 k-mesh, further k-points of its own for the field's response): 23 s on 16 vCPUs (AMD EPYC).", "phono3py and FourPhonon, phonon Boltzmann transport with three-phonon scattering and randomly sampled four-phonon processes, after a fit of force constants to given forces (24 atoms, 189 three-phonon q-points): 2.7 min on 16 vCPUs (Intel Xeon).", "Together these used 5.7 vCPU-hours."]}}